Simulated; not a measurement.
{"formula": "AgCu2TaS4", "space_group": "P-42m", "property": "Seebeck coefficient against doping and temperature", "of": {"carriers": "holes"}, "method": {"name": "Boltzmann equation at a constant relaxation time, on r²SCAN's bands with spin–orbit coupling", "program": "The DFT code and BoltzTraP2 26.3.1", "known_error": "In our only tests with gaps over 1 eV in r²SCAN, on three oxides and TiCoSb, whose gaps reach 2.2 eV, it fell short of all 14 measured coefficients, typically by a third."}, "notes": ["Each mass is that of one parabolic band with as many holes and the same conductivity or Seebeck coefficient.", "The values without an axis are for grains of all orientations side by side.", "While one sign of carrier conducts, the coefficient depends on how the relaxation time changes with energy, and not on its length. The second set of values has scattering in proportion to the density of states, which in doped crystals missed measurements by more, nearly always falling short, and sometimes had the wrong sign.", "Doping only moves the Fermi level in the static crystal's bands, which is crude at 10²¹ per cm³. Phonon drag and polarons are left out, and whether the crystal can be so doped or so heated isn't calculated.", "The remaining notes are on the crystal's structure and ground state.", "r²SCAN puts Cu's and Ag's filled d levels too high, so such a compound's gap is typically 0.6 to 1.1 eV too narrow, and can close."], "values": {"net_doping_per_cm3": [1e+18, 1e+19, 1e+20, 1e+21], "seebeck_coefficient_microvolt_per_K": {"300 K": [552, 357, 183, 69], "600 K": [670, 472, 281, 121], "900 K": [733, 534, 339, 159]}, "seebeck_coefficient_with_scattering_by_density_of_states_microvolt_per_K": {"300 K": [461, 268, 110, 19], "600 K": [578, 380, 194, 52], "900 K": [645, 447, 254, 86]}, "seebeck_coefficient_by_axis_microvolt_per_K": {"a": {"300 K": [557, 362, 189, 78], "600 K": [683, 485, 294, 133], "900 K": [747, 549, 353, 173]}, "c": {"300 K": [546, 351, 176, 58], "600 K": [656, 458, 266, 103], "900 K": [713, 515, 319, 138]}}, "conductivity_over_relaxation_time_1e18_per_ohm_m_s": {"300 K": [0.027, 0.27, 2.6, 22], "600 K": [0.024, 0.24, 2.3, 20], "900 K": [0.02, 0.2, 2.0, 17]}, "conductivity_over_relaxation_time_by_axis_1e18_per_ohm_m_s": {"a": {"300 K": [0.02, 0.2, 2.0, 19], "600 K": [0.019, 0.19, 1.9, 18], "900 K": [0.017, 0.17, 1.7, 16]}, "c": {"300 K": [0.04, 0.4, 3.9, 29], "600 K": [0.033, 0.33, 3.2, 25], "900 K": [0.026, 0.26, 2.5, 20]}}, "undoped_seebeck_coefficient_microvolt_per_K": {"900 K": 239}, "undoped_seebeck_coefficient_with_scattering_by_density_of_states_microvolt_per_K": {"900 K": 182}, "undoped_seebeck_coefficient_by_axis_microvolt_per_K": {"a": {"900 K": 70}, "c": {"900 K": 546}}, "undoped_conductivity_over_relaxation_time_1e18_per_ohm_m_s": {"900 K": 3.9e-05}, "undoped_conductivity_over_relaxation_time_by_axis_1e18_per_ohm_m_s": {"a": {"900 K": 3.8e-05}, "c": {"900 K": 4.2e-05}}, "undoped_carriers_of_each_sign_per_cm3": {"900 K": 1200000000000000.0}, "fermi_level_below_the_valence_band_top_eV": {"300 K": [-0.09, -0.03, 0.04, 0.19], "600 K": [-0.26, -0.14, -0.01, 0.16], "900 K": [-0.45, -0.27, -0.09, 0.12]}, "conductivity_mass_in_electron_masses": {"300 K": [1.1, 1.1, 1.1, 1.3], "600 K": [1.2, 1.2, 1.2, 1.4], "900 K": [1.4, 1.4, 1.4, 1.7]}, "seebeck_mass_in_electron_masses": {"300 K": [1.6, 1.6, 1.8, 2.4], "600 K": [2.0, 2.0, 2.0, 2.3], "900 K": [2.1, 2.1, 2.1, 2.2]}, "highest_power_factor_over_relaxation_time_1e10_W_per_m_K2_s": {"300 K": 11, "600 K": 30, "900 K": 43}, "doping_at_that_power_factor_per_cm3": {"300 K": 9e+20, "600 K": 8e+20, "900 K": 9e+20}, "seebeck_coefficient_at_that_power_factor_microvolt_per_K": {"300 K": 71, "600 K": 137, "900 K": 165}, "with_a_coefficient_of_at_least_100_microvolt_per_K": {"highest_power_factor_over_relaxation_time_1e10_W_per_m_K2_s": {"300 K": 10}, "doping_at_that_power_factor_per_cm3": {"300 K": 4e+20}, "seebeck_coefficient_at_that_power_factor_microvolt_per_K": {"300 K": 101}}, "gap_of_these_bands_eV": 1.96}, "structure": {"cell": {"a": 5.536, "c": 5.982}, "sites": [["Ag", "1a", 0, 0, 0], ["Cu", "2f", 0.5, 0, 0.5], ["Ta", "1c", 0, 0, 0.5], ["S", "4n", 0.2467, 0.2467, 0.287]], "relaxed_in": "r²SCAN", "starting_structure": "a calculated one, made by putting other elements into a structure from the Materials Project or the Crystallography Open Database and relaxing it with the learned potential PET-OMat"}, "ground_state": {"method": "r²SCAN", "program": "dft", "energy_above_hull_meV_per_atom": 0, "magnetic_order": "none"}, "notes_on_the_results": {"notes": ["The bands have a gap of 1.96 eV, against a gap of 2.01 eV without spin–orbit coupling.", "Within 0.3 eV of their top, the valence bands have maxima at A (one valley), at A (one valley, 0.04 eV lower) and at A (one valley, 0.19 eV lower). Valleys with a barrier of under 15 meV between them count as one. Where two bands cross, the interpolation can make the crossing look like a valley.", "The sums count the calculated bands' states within 1.2 eV of the band edges, with BoltzTraP2's limit on the Fermi function's argument (fd._FD_XMAX) set to 60. For the second set, our script finds the mean squared velocity at each energy in bins of 0.005 meV, on up to eight randomly shifted k-meshes.", "BoltzTraP2 interpolated the bands from 124 k-points that symmetry leaves distinct, and misses further points near the edges by about 2 meV. As a check, the sums were repeated with those further points in the interpolation, with other random shifts. That changes the given tables of Seebeck coefficients and conductivities by 3% or less, with a coefficient's size taken as at least 86 μV/K and at most 500.", "The undoped values hang on the gap, and the coefficient above all on the assumption that electrons and holes have the same relaxation time. At 900 K they hold only for a perfect crystal, since a real one's defects can outnumber so few carriers. At 300 and 600 K so few carriers cross the gap that they aren't given.", "The highest power factor is sought among the dopings of 10¹⁷ to 10²¹ per cm³ that give the coefficient the carriers' own sign, and leave the Fermi level within 0.5 eV of the gap. At 300 K its coefficient is under 100 μV/K in size, so the carriers' own conduction of heat would leave a poor thermoelectric."]}, "run_times": {"this_property": ["r²SCAN+SOC single point with band energies, 3 runs (8 atoms, 48 k-points): from 9 s (bands at 20 k-points) to 29 s (bands at 114 k-points) on 16 vCPUs (AMD EPYC), summing to 50 s.", "BoltzTraP2, band interpolation and Boltzmann transport, 2 runs (8 atoms, 20 bands): 43 s (164 irreducible k-points) and 50 s (124 irreducible k-points) on 4 vCPUs (Intel Xeon).", "BoltzTraP2, band interpolation and search for valleys (8 atoms, 20 bands, 124 irreducible k-points): 2 s on 4 vCPUs (Intel Xeon).", "Together these used 20 vCPU-minutes."]}}